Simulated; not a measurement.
{"series": "Hyperfine couplings: added H atoms in amorphous InGaZnO₄ of low density (4.75 g/cm³)", "what_changes": "the site", "about": "These values are gathered from the members' own records, and the series may have further members that aren't given here. A pair of members is compared in the methods that have both. The methods disagree on it if two put it in opposite orders, each by more than any stated margin, and it's otherwise too close to tell if one is within that margin. Signs are counted likewise. A percentage is null where the mean size is within the margin. Agreement between methods doesn't show that they're right.", "quantities": [{"quantity": "the standard deviation of the whole ESR pattern at charge 0 (with a neutral H atom or a hole on O), in mT", "methods_and_checks": ["Plane-wave PAW DFT in VASP 6.6.1, with the potentials In_d, Ga_d_GW, Zn, O and H, at 450 eV, in a periodic amorphous cell of about 72 metal atoms, made self-consistent at the one k-point (¼, ¼, ¼). Each run begins with a rough one in PBEsol, which in a charged cell gives a BRMIX warning, as it starts from neutral atoms. Every run is a single point at a structure that r²SCAN relaxed in our DFT code, in a cell that a learned potential had quenched. A defect's structure is a minimum from a search about one site. It needn't be the lowest there, nor its charge the stable one. Its O are matched to the perfect film's by the least movement, which also names any vacant site, and a distance from the defect is from the nearest of that site and its H. r²SCAN and LAK are meta-GGAs, and HSE06 is a screened hybrid. A hyperfine coupling, as ESR or ENDOR sees it, is between the cell's one unpaired electron and a nucleus, with the atoms at rest, scalar relativity and no spin–orbit coupling. It has an isotropic (Fermi contact) part and a dipolar one, and its principal values include both. The core's polarisation is included for O, and left out for the metals. The nuclear g-factors are 5.586 for ¹H, −0.758 for ¹⁷O, 1.231 for ¹¹⁵In, 1.344 for ⁶⁹Ga and 0.350 for ⁶⁷Zn, from PySCF's table. An atom's spin is that within its own sphere, so the atoms' spins add up to less than one, and H's small sphere holds only about 37% of a neutral H atom's. The spread is the share of the atoms over which the spin lies, by the participation ratio of their spins' sizes. The pattern's standard deviation is that in field of all the ESR lines together, resolved splittings included, from the couplings of all the cell's In, Ga and H, taken as those isotopes, over all directions, at a g of 2 and in a much greater field. It isn't one line's width, and where one nucleus gives most of it, ESR may see separate lines. In, Ga and Zn count as bonded to O within 2.65, 2.35 and 2.5 Å, and to H within 2.45, 2.2 and 2.25, and H to O within 1.3. Such a form is almost never the stable one, and many sites have none. In eight small radicals in r²SCAN, each element's largest principal values were on average within 3% of those of PySCF with all electrons. In another, whose spin lies in a p orbital of O, r²SCAN's isotropic part there was 50% too large, and HSE06's 4%. At a Zn with spin in its d shell, the core's term that is left out can exceed the isotropic coupling. In six defects' cells in r²SCAN, four k-points moved the largest isotropic coupling by at most 3%, though in three the gap closed, so a larger cell, which wasn't tried, might not hold the electron so. LAK's and HSE06's values are at r²SCAN's structure, and would differ at their own. No second code has repeated a film. Against the largest principal values at ten nuclei, of interstitial Zn in ZnSe, H in CaF₂, muonium in MgO and the radicals ZnH, GaO and InO, HSE06's median miss was 5%, with eight within 30%, which passes our bars of 15% and three quarters. r²SCAN's was 5%, and LAK's 6%. But the only Ga and In among them, in GaO and InO, were 46 and 68% too small in HSE06, 30 and 44% in r²SCAN, and 10 and 12% in LAK. We found no measured coupling of a vacancy, or in a film."], "members": [{"member": "cell 1, site 100", "note": "Its form relaxes to another structure in HSE06, and ionises."}, {"member": "cell 2, site 107", "note": "Its form relaxes to another structure in HSE06, and ionises."}, {"member": "cell 3, site 133", "note": "Its form relaxes to another structure in HSE06, and ionises.", "r²SCAN": 21.3, "LAK": 21.3, "HSE06": 22.7}, {"member": "cell 5, site 150", "note": "Its form relaxes to another structure in HSE06."}, {"member": "cell 7, site 148", "note": "Its form relaxes to another structure in HSE06, and ionises."}, {"member": "cell 7, site 149", "note": "Its form lies over another that a wider search found at its site. Its form relaxes to another structure in HSE06.", "r²SCAN": 14.5, "LAK": 14.4, "HSE06": 16.0}, {"member": "cell 8, site 152"}]}, {"quantity": "¹H's isotropic coupling at an H that isn't a hydroxyl's at charge 0 (with a neutral H atom or a hole on O), in MHz", "methods_and_checks": ["Plane-wave PAW DFT in VASP 6.6.1, with the potentials In_d, Ga_d_GW, Zn, O and H, at 450 eV, in a periodic amorphous cell of about 72 metal atoms, made self-consistent at the one k-point (¼, ¼, ¼). Each run begins with a rough one in PBEsol, which in a charged cell gives a BRMIX warning, as it starts from neutral atoms. Every run is a single point at a structure that r²SCAN relaxed in our DFT code, in a cell that a learned potential had quenched. A defect's structure is a minimum from a search about one site. It needn't be the lowest there, nor its charge the stable one. Its O are matched to the perfect film's by the least movement, which also names any vacant site, and a distance from the defect is from the nearest of that site and its H. r²SCAN and LAK are meta-GGAs, and HSE06 is a screened hybrid. A hyperfine coupling, as ESR or ENDOR sees it, is between the cell's one unpaired electron and a nucleus, with the atoms at rest, scalar relativity and no spin–orbit coupling. It has an isotropic (Fermi contact) part and a dipolar one, and its principal values include both. The core's polarisation is included for O, and left out for the metals. The nuclear g-factors are 5.586 for ¹H, −0.758 for ¹⁷O, 1.231 for ¹¹⁵In, 1.344 for ⁶⁹Ga and 0.350 for ⁶⁷Zn, from PySCF's table. An atom's spin is that within its own sphere, so the atoms' spins add up to less than one, and H's small sphere holds only about 37% of a neutral H atom's. The spread is the share of the atoms over which the spin lies, by the participation ratio of their spins' sizes. The pattern's standard deviation is that in field of all the ESR lines together, resolved splittings included, from the couplings of all the cell's In, Ga and H, taken as those isotopes, over all directions, at a g of 2 and in a much greater field. It isn't one line's width, and where one nucleus gives most of it, ESR may see separate lines. In, Ga and Zn count as bonded to O within 2.65, 2.35 and 2.5 Å, and to H within 2.45, 2.2 and 2.25, and H to O within 1.3. Such a form is almost never the stable one, and many sites have none. In eight small radicals in r²SCAN, each element's largest principal values were on average within 3% of those of PySCF with all electrons. In another, whose spin lies in a p orbital of O, r²SCAN's isotropic part there was 50% too large, and HSE06's 4%. At a Zn with spin in its d shell, the core's term that is left out can exceed the isotropic coupling. In six defects' cells in r²SCAN, four k-points moved the largest isotropic coupling by at most 3%, though in three the gap closed, so a larger cell, which wasn't tried, might not hold the electron so. LAK's and HSE06's values are at r²SCAN's structure, and would differ at their own. No second code has repeated a film. Against the largest principal values at ten nuclei, of interstitial Zn in ZnSe, H in CaF₂, muonium in MgO and the radicals ZnH, GaO and InO, HSE06's median miss was 5%, with eight within 30%, which passes our bars of 15% and three quarters. r²SCAN's was 5%, and LAK's 6%. But the only Ga and In among them, in GaO and InO, were 46 and 68% too small in HSE06, 30 and 44% in r²SCAN, and 10 and 12% in LAK. We found no measured coupling of a vacancy, or in a film."], "members": [{"note": "Its form relaxes to another structure in HSE06, and ionises."}, {"note": "Its form relaxes to another structure in HSE06, and ionises."}, {"note": "Its form relaxes to another structure in HSE06, and ionises.", "r²SCAN": 1008.0, "LAK": 996.0, "HSE06": 1085.0}, {"note": "Its form relaxes to another structure in HSE06."}, {"note": "Its form relaxes to another structure in HSE06, and ionises."}, {"note": "Its form lies over another that a wider search found at its site. Its form relaxes to another structure in HSE06.", "r²SCAN": 509.0, "LAK": 489.0, "HSE06": 604.0}]}, {"quantity": "⁶⁷Zn's isotropic coupling at the metal with the most spin at charge 0 (with a neutral H atom or a hole on O), in MHz", "methods_and_checks": ["Plane-wave PAW DFT in VASP 6.6.1, with the potentials In_d, Ga_d_GW, Zn, O and H, at 450 eV, in a periodic amorphous cell of about 72 metal atoms, made self-consistent at the one k-point (¼, ¼, ¼). Each run begins with a rough one in PBEsol, which in a charged cell gives a BRMIX warning, as it starts from neutral atoms. Every run is a single point at a structure that r²SCAN relaxed in our DFT code, in a cell that a learned potential had quenched. A defect's structure is a minimum from a search about one site. It needn't be the lowest there, nor its charge the stable one. Its O are matched to the perfect film's by the least movement, which also names any vacant site, and a distance from the defect is from the nearest of that site and its H. r²SCAN and LAK are meta-GGAs, and HSE06 is a screened hybrid. A hyperfine coupling, as ESR or ENDOR sees it, is between the cell's one unpaired electron and a nucleus, with the atoms at rest, scalar relativity and no spin–orbit coupling. It has an isotropic (Fermi contact) part and a dipolar one, and its principal values include both. The core's polarisation is included for O, and left out for the metals. The nuclear g-factors are 5.586 for ¹H, −0.758 for ¹⁷O, 1.231 for ¹¹⁵In, 1.344 for ⁶⁹Ga and 0.350 for ⁶⁷Zn, from PySCF's table. An atom's spin is that within its own sphere, so the atoms' spins add up to less than one, and H's small sphere holds only about 37% of a neutral H atom's. The spread is the share of the atoms over which the spin lies, by the participation ratio of their spins' sizes. The pattern's standard deviation is that in field of all the ESR lines together, resolved splittings included, from the couplings of all the cell's In, Ga and H, taken as those isotopes, over all directions, at a g of 2 and in a much greater field. It isn't one line's width, and where one nucleus gives most of it, ESR may see separate lines. In, Ga and Zn count as bonded to O within 2.65, 2.35 and 2.5 Å, and to H within 2.45, 2.2 and 2.25, and H to O within 1.3. Such a form is almost never the stable one, and many sites have none. In eight small radicals in r²SCAN, each element's largest principal values were on average within 3% of those of PySCF with all electrons. In another, whose spin lies in a p orbital of O, r²SCAN's isotropic part there was 50% too large, and HSE06's 4%. At a Zn with spin in its d shell, the core's term that is left out can exceed the isotropic coupling. In six defects' cells in r²SCAN, four k-points moved the largest isotropic coupling by at most 3%, though in three the gap closed, so a larger cell, which wasn't tried, might not hold the electron so. LAK's and HSE06's values are at r²SCAN's structure, and would differ at their own. No second code has repeated a film. Against the largest principal values at ten nuclei, of interstitial Zn in ZnSe, H in CaF₂, muonium in MgO and the radicals ZnH, GaO and InO, HSE06's median miss was 5%, with eight within 30%, which passes our bars of 15% and three quarters. r²SCAN's was 5%, and LAK's 6%. But the only Ga and In among them, in GaO and InO, were 46 and 68% too small in HSE06, 30 and 44% in r²SCAN, and 10 and 12% in LAK. We found no measured coupling of a vacancy, or in a film."], "members": [{"note": "Its form relaxes to another structure in HSE06, and ionises."}, {"note": "Its form relaxes to another structure in HSE06, and ionises."}, {"member": "cell 3, site 133, Zn 62 (3 O and 1 H)", "note": "Its form relaxes to another structure in HSE06, and ionises.", "LAK": -65.0, "HSE06": -52.0}, {"note": "Its form relaxes to another structure in HSE06.", "r²SCAN": 17.0, "LAK": 17.0, "HSE06": 15.0}, {"note": "Its form relaxes to another structure in HSE06, and ionises.", "r²SCAN": -15.0, "LAK": -14.0, "HSE06": -12.0}, {"member": "cell 7, site 149, Zn 70 (3 O and 1 H)", "note": "Its form lies over another that a wider search found at its site. Its form relaxes to another structure in HSE06.", "r²SCAN": -73.0, "LAK": -73.0, "HSE06": -91.0}, {"r²SCAN": -68.0, "LAK": -71.0, "HSE06": -74.0}]}]}